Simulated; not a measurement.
{"series": "on bare Ta(110): a precursor of Si dissociates at its bond to H", "what_changes": "the rest of the precursor", "about": "These values are gathered from the members' own records, and the series may have further members that aren't given here. A pair of members is compared in the methods that have both. The methods disagree on it if two put it in opposite orders, each by more than any stated margin, and it's otherwise too close to tell if one is within that margin. Signs are counted likewise. A percentage is null where the mean size is within the margin. Agreement between methods doesn't show that they're right.", "quantities": [{"quantity": "the largest rise on the whole way from the reactants to the products, any desorption included, in eV", "methods_and_checks": ["Plane-wave PAW DFT on slabs in the DFT code, with no zero-point terms. A learned potential proposed the structures, r²SCAN+rVV10 converged them, and any other method is a single point on those. This sort of step missed our check against measurements. Against 10 barriers from the gas to the dissociation of H₂, CH₄ and NH₃ on elemental metals, derived from experiments, r²SCAN+rVV10 was off by 0.34 eV on average (55% of their mean size), and too low in 9. Of 24 differences over 0.3 eV between those cases, r²SCAN+rVV10 had the right sign in 24, and was off by 0.26 eV (35%) on average. Most of the references are for a rigid face, where ours relaxes. That of H₂ on Ru is on the way in from the gas, where ours is a later saddle. No precursor was checked. RPBE has no dispersion term, so can put a state that dispersion binds, as it does a large adsorbed molecule, far too high. The methods' agreement is therefore also counted without it."], "members": [{"member": "SiHMe₃", "note": "No saddle was found.", "r²SCAN+rVV10": 0.0}, {"member": "SiH₄", "note": "No saddle was found. Its own record lists a doubt.", "r²SCAN+rVV10": 0.0}]}, {"quantity": "the reaction energy, in eV", "methods_and_checks": ["Plane-wave PAW DFT on slabs in the DFT code, with no zero-point terms. A learned potential proposed the structures, r²SCAN+rVV10 converged them, and any other method is a single point on those. This sort of step missed our check against measurements. Against 10 barriers from the gas to the dissociation of H₂, CH₄ and NH₃ on elemental metals, derived from experiments, r²SCAN+rVV10 was off by 0.34 eV on average (55% of their mean size), and too low in 9. Of 24 differences over 0.3 eV between those cases, r²SCAN+rVV10 had the right sign in 24, and was off by 0.26 eV (35%) on average. Most of the references are for a rigid face, where ours relaxes. That of H₂ on Ru is on the way in from the gas, where ours is a later saddle. No precursor was checked. RPBE has no dispersion term, so can put a state that dispersion binds, as it does a large adsorbed molecule, far too high. The methods' agreement is therefore also counted without it."], "members": [{"member": "SiHMe₃", "r²SCAN+rVV10": -2.54, "rev-vdW-DF2": -2.03, "RPBE": -0.98}, {"member": "SiH₄", "note": "Its own record lists a doubt.", "r²SCAN+rVV10": -3.33, "rev-vdW-DF2": -2.79, "RPBE": -2.26}], "agreement": {"margin": 0.03, "all methods but RPBE": {"on_each_member's_sign": {"agree": 2, "disagree": 0}, "on_each_pair's_order": {"agree": 1, "disagree": 0}}, "all methods": {"on_each_member's_sign": {"agree": 2, "disagree": 0}, "on_each_pair's_order": {"agree": 1, "disagree": 0}}, "rev-vdW-DF2 against r²SCAN+rVV10": {"on_each_member's_sign": {"agree": 2, "disagree": 0}, "on_each_pair's_order": {"agree": 1, "disagree": 0}, "mean_difference": 0.525, "mean_absolute_difference_as_percent_of_the_mean_size": 17.9, "mean_absolute_difference_in_changes_between_members_as_percent_of_their_mean_size": 3.8}, "RPBE against r²SCAN+rVV10": {"on_each_member's_sign": {"agree": 2, "disagree": 0}, "on_each_pair's_order": {"agree": 1, "disagree": 0}, "mean_difference": 1.32, "mean_absolute_difference_as_percent_of_the_mean_size": 44.8, "mean_absolute_difference_in_changes_between_members_as_percent_of_their_mean_size": 62.0}}}]}